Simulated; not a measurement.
{"material": "amorphous SiO₂/largely crystalline HfO₂ with an oxide layer of 50% Mo and 50% Pm", "family": "dipole layers between amorphous silica and largely crystalline hafnia", "design": {"dopant": "Mo", "codopant": "Pm", "share": 50}, "added_cations_1e14_per_cm2": {"Mo": 3.63, "Pm": 3.63}, "method": "Learned potentials made this structure. NEP89 quenched the two films, and PET-MAD relaxed them, and then, with every mass set to 25 u, melted the middle of the stack at 5000 K, held it at 3200 K for 4.5 ps, cooled it to 1400 K in 9 ps and then to 100 K, and relaxed it. r²SCAN in our DFT code at 500 eV (PAW, Γ point, dipole correction) then relaxed it for up to 12 steps, towards 0.12 eV/Å. Atoms tagged 0 stayed where the potentials put them, and those tagged 2 moved as one body. The undoped stacks' and crystalline oxides' values were calculated beforehand in our DFT code, with the same PAW files. A threshold shift is the vacuum step of a blank, which is the same stack with a layer of HfO₂, less this stack's. The learned potential is poor for open 4f shells, so it melted La in place of Pm, and only the DFT relaxation tells the two apart. There Pm is trivalent, with its 4f electrons held in the core, so their levels are left out of the gap.", "check_against_measurements": "This method missed its check: for six elements, differences between mean shifts were 0.32 V off, where 0.25 was allowed and predicting no change gives 0.44. That supports a large change's direction, and not its size. The other quantities are unchecked. No measured shift was compared for Mo. No measured shift was compared for Pm.", "limits": "There is no silicon channel, gate metal or fixed charge, and the layer was put at the interface by hand. The potentials have no explicit long-range electrostatics. PET-MAD's energies favour large dipoles more than r²SCAN's do, so it probably exaggerates differences between layers. The slab's free faces can set its gap. The melt's height is fixed by an assumed volume for each oxide, which the added thickness mostly repeats.", "note": "This is one small glass. Its step scatters from glass to glass by 0.6 to 1.2 V, depending on the layer, so only the mean of many is a prediction. A state's shares are as our DFT code divides it among the atoms, and another division would give other shares.", "caution": "Some of these results are doubtful; see the notes after them.", "zero_of_the_shifts": "The blank only adds HfO₂ to HfO₂, which should shift nothing, yet its vacuum step lies 0.26 ± 0.05 V from that of the stack with no layer, for an unknown cause. So the zero of these shifts is unsure by about that much, and those from the blank were mostly more negative than the measured ones.", "threshold_shift_of_all_cells_V": {"mean": -0.366, "standard_error": 0.074, "cells": 124, "mean_from_the_stack_with_no_layer": -0.095}, "r2SCAN": {"vacuum_step_hafnia_less_silica_eV": -0.397, "slab_gap_eV": 2.044, "highest_filled_state_shares": {"Si": 0.01, "O": 0.93, "Hf": 0.03, "Pm": 0.0, "Mo": 0.02}, "lowest_empty_state_shares": {"Si": 0.0, "O": 0.36, "Hf": 0.05, "Pm": 0.0, "Mo": 0.59}, "threshold_shift_V": -1.435, "largest_force_left_eV_per_angstrom": 1.463, "dopants": {"Mo": {"effective_coordination_number": 4.39, "oxygen_bond_angstrom": 1.821, "share_of_its_oxygens_on_Si": 0.05, "share_of_its_oxygens_on_Hf": 0.75}, "Pm": {"effective_coordination_number": 4.65, "oxygen_bond_angstrom": 2.286, "share_of_its_oxygens_on_Si": 0.4, "share_of_its_oxygens_on_Hf": 0.55}}, "Si_O_Si_bridges": 43, "oxygens_on_one_Si": 10, "O_O_bonds": 0}, "structure_from_the_learned_potentials": {"cell_angstrom": [10.5, 10.5, 30.0], "elements": "Si O O O O Si O Si O O O O O O O O Si O O O O Si Si O Si Si Si Si O O O O O O O O O Si O O O Si Si O O O Si O Si Si Si Si O O Si O O O O O O O Si Si O O Si Si O Si O O Hf O O O Hf O O Hf O Hf Hf Hf O O O Hf Hf Hf O O O O O O O O O O O Hf O Hf Hf O O O Hf Hf O Hf O Hf O O O O O Hf Hf O O O O O Hf O O O O Hf Hf O Hf O O O O O O O Hf Hf O O O O Pm Pm O O O Mo O O Pm O Pm O Mo O O O O O Mo Mo O O", "tags": "11111001100110100000000001110111011111111100100110011011011010110000000121211111112121121212121212212222112111111121222221222111221221112222122211111111111111111111111111", "positions_angstrom": [[1.225, 0.043, 11.505], [5.396, 5.277, 12.226], [10.445, 9.841, 12.126], [9.58, 7.452, 12.413], [4.046, 0.252, 10.171], [8.188, 0.898, 6.735], [1.486, 5.811, 5.086], [4.104, 10.4, 11.822], [1.958, 5.898, 12.214], [5.612, 6.841, 7.083], [10.018, 4.666, 8.345], [8.991, 2.34, 11.078], [6.788, 7.264, 11.363], [2.063, 1.444, 7.706], [8.905, 9.056, 10.204], [3.98, 1.221, 5.757], [5.26, 0.381, 6.328], [0.76, 6.857, 7.401], [5.217, 0.581, 7.929], [10.128, 4.132, 5.839], [8.543, 2.496, 7.062], [6.962, 6.324, 7.881], [1.515, 7.2, 5.995], [6.756, 0.891, 5.923], [4.861, 9.972, 9.037], [1.857, 4.953, 10.961], [0.031, 2.528, 10.729], [8.325, 4.321, 14.986], [9.312, 0.175, 5.761], [4.67, 1.328, 12.281], [7.743, 4.654, 11.281], [6.498, 2.686, 10.069], [3.102, 7.544, 6.209], [7.745, 9.427, 12.462], [5.066, 9.159, 12.044], [2.592, 10.042, 12.216], [6.282, 9.464, 9.618], [6.535, 5.706, 11.058], [1.439, 10.278, 9.898], [0.107, 1.885, 9.201], [6.342, 5.673, 9.347], [5.457, 4.811, 13.864], [1.259, 4.335, 5.8], [4.125, 8.691, 8.344], [1.652, 5.841, 9.588], [7.865, 5.227, 7.016], [2.407, 1.551, 6.076], [6.352, 8.008, 14.006], [6.446, 8.394, 12.478], [0.943, 5.465, 8.222], [9.067, 4.085, 7.094], [7.788, 9.153, 9.064], [8.359, 2.76, 15.269], [0.387, 9.993, 7.625], [9.182, 8.861, 11.82], [4.626, 5.451, 15.142], [1.448, 0.438, 5.38], [0.493, 4.034, 10.944], [1.394, 3.246, 18.363], [7.754, 7.709, 8.314], [7.028, 4.873, 14.194], [8.077, 10.421, 8.08], [7.558, 3.029, 11.242], [5.714, 1.931, 13.413], [0.643, 8.482, 5.443], [5.111, 9.277, 6.004], [0.287, 9.986, 6.002], [4.492, 8.036, 6.887], [2.027, 2.975, 5.342], [0.948, 0.635, 8.626], [1.867, 4.512, 7.303], [4.953, 3.25, 13.966], [8.498, 9.784, 23.375], [5.697, 3.232, 17.31], [4.618, 9.777, 24.862], [5.753, 5.531, 18.012], [9.955, 7.861, 20.665], [7.017, 2.429, 12.628], [8.736, 2.734, 21.265], [2.376, 6.35, 19.499], [3.456, 4.322, 19.262], [5.354, 8.185, 20.799], [0.664, 1.022, 24.472], [4.185, 4.648, 17.01], [7.383, 1.035, 23.092], [8.807, 6.337, 21.316], [0.484, 7.212, 16.564], [5.915, 1.03, 24.486], [7.198, 9.61, 15.037], [3.255, 6.268, 23.381], [3.736, 9.888, 21.132], [1.809, 9.77, 24.9], [5.99, 0.79, 18.92], [4.618, 6.272, 24.863], [5.893, 6.289, 20.948], [1.81, 6.267, 24.9], [9.13, 8.183, 18.801], [7.063, 6.284, 24.914], [1.813, 2.769, 24.899], [1.299, 0.785, 19.973], [4.668, 4.528, 22.898], [0.666, 8.021, 24.477], [4.664, 1.025, 22.9], [0.665, 4.52, 24.476], [2.632, 9.763, 19.44], [5.493, 9.438, 16.083], [4.621, 2.78, 24.855], [6.379, 8.356, 19.033], [9.942, 1.169, 20.735], [7.51, 10.042, 19.164], [8.488, 8.044, 15.808], [5.109, 1.187, 20.722], [2.979, 6.184, 17.545], [9.615, 4.537, 20.78], [9.911, 1.034, 22.888], [5.949, 2.978, 20.672], [9.915, 8.029, 22.893], [4.668, 8.02, 22.903], [9.868, 9.784, 24.846], [5.914, 4.53, 24.488], [8.501, 6.284, 23.381], [3.219, 6.016, 21.265], [7.386, 8.032, 23.096], [7.064, 2.781, 24.908], [7.06, 9.781, 24.905], [9.104, 9.708, 21.098], [4.863, 4.621, 20.842], [3.221, 2.926, 16.524], [2.137, 1.02, 23.084], [9.869, 6.278, 24.854], [3.535, 1.378, 19.202], [8.499, 2.784, 23.377], [3.254, 9.771, 23.383], [9.13, 0.823, 19.02], [9.079, 1.234, 16.416], [6.376, 10.004, 21.042], [9.912, 4.532, 22.892], [2.141, 8.019, 23.091], [7.385, 4.537, 23.097], [2.137, 4.52, 23.086], [0.695, 3.019, 20.824], [9.871, 2.78, 24.848], [5.916, 8.027, 24.49], [3.253, 2.772, 23.378], [3.419, 2.807, 21.298], [3.335, 9.722, 17.646], [8.828, 0.196, 14.815], [6.017, 0.834, 14.524], [4.804, 0.968, 16.85], [0.556, 6.448, 13.842], [3.114, 3.966, 10.657], [1.72, 3.793, 14.194], [8.084, 2.69, 17.746], [7.258, 4.216, 17.902], [9.641, 4.928, 14.373], [2.724, 1.098, 14.543], [4.862, 7.791, 17.292], [10.456, 9.904, 16.883], [4.413, 2.752, 9.556], [8.075, 5.049, 16.528], [9.746, 8.325, 17.024], [7.696, 10.284, 17.084], [0.473, 1.983, 16.122], [1.033, 1.639, 11.653], [3.791, 7.89, 19.503], [1.276, 8.272, 19.877], [2.194, 2.633, 19.72], [1.958, 2.463, 15.256], [0.461, 5.847, 19.988], [8.108, 4.737, 19.392]]}, "structure_after_r2SCAN": {"cell_angstrom": [10.5, 10.5, 30.0], "elements": "Si O O O O Si O Si O O O O O O O O Si O O O O Si Si O Si Si Si Si O O O O O O O O O Si O O O Si Si O O O Si O Si Si Si Si O O Si O O O O O O O Si Si O O Si Si O Si O O Hf O O O Hf O O Hf O Hf Hf Hf O O O Hf Hf Hf O O O O O O O O O O O Hf O Hf Hf O O O Hf Hf O Hf O Hf O O O O O Hf Hf O O O O O Hf O O O O Hf Hf O Hf O O O O O O O Hf Hf O O O O Pm Pm O O O Mo O O Pm O Pm O Mo O O O O O Mo Mo O O", "tags": "11111001100110100000000001110111011111111100100110011011011010110000000121211111112121121212121212212222112111111121222221222111221221112222122211111111111111111111111111", "positions_angstrom": [[1.228, 0.104, 11.493], [5.428, 5.358, 12.19], [10.416, 9.977, 12.11], [9.611, 7.528, 12.361], [4.026, 0.196, 10.192], [8.188, 0.898, 6.735], [1.486, 5.811, 5.086], [4.105, 10.382, 11.841], [1.864, 6.065, 12.183], [5.612, 6.841, 7.083], [10.018, 4.666, 8.345], [9.042, 2.421, 11.022], [6.81, 7.318, 11.334], [2.063, 1.444, 7.706], [8.897, 9.108, 10.202], [3.98, 1.221, 5.757], [5.26, 0.381, 6.328], [0.76, 6.857, 7.401], [5.217, 0.581, 7.929], [10.128, 4.132, 5.839], [8.543, 2.496, 7.062], [6.962, 6.324, 7.881], [1.515, 7.2, 5.995], [6.756, 0.891, 5.923], [4.861, 9.972, 9.037], [1.876, 5.082, 10.957], [0.075, 2.598, 10.658], [8.292, 4.514, 15.112], [9.312, 0.175, 5.761], [4.697, 1.361, 12.199], [7.776, 4.712, 11.252], [6.522, 2.774, 10.013], [3.102, 7.544, 6.209], [7.754, 9.464, 12.476], [5.073, 9.169, 12.122], [2.583, 10.081, 12.236], [6.28, 9.48, 9.634], [6.561, 5.754, 11.015], [1.44, 10.28, 9.899], [0.113, 1.904, 9.159], [6.369, 5.722, 9.338], [5.583, 4.904, 13.808], [1.259, 4.335, 5.8], [4.125, 8.691, 8.344], [1.66, 5.91, 9.557], [7.865, 5.227, 7.016], [2.407, 1.551, 6.076], [6.426, 8.013, 14.025], [6.476, 8.392, 12.495], [0.943, 5.465, 8.222], [9.067, 4.085, 7.094], [7.781, 9.154, 9.059], [8.324, 2.917, 15.191], [0.387, 9.993, 7.625], [9.203, 8.936, 11.804], [4.86, 5.518, 15.16], [1.448, 0.438, 5.38], [0.55, 4.091, 10.895], [1.594, 3.092, 18.13], [7.754, 7.709, 8.314], [7.162, 4.994, 14.04], [8.077, 10.421, 8.08], [7.601, 3.091, 11.168], [5.769, 1.993, 13.346], [0.643, 8.482, 5.443], [5.111, 9.277, 6.004], [0.287, 9.986, 6.002], [4.492, 8.036, 6.887], [2.027, 2.975, 5.342], [0.948, 0.635, 8.626], [1.867, 4.512, 7.303], [5.041, 3.344, 13.855], [9.015, 9.975, 23.102], [5.714, 3.229, 17.183], [5.134, 9.968, 24.588], [5.698, 5.406, 18.449], [10.354, 8.042, 20.379], [7.061, 2.42, 12.528], [9.191, 2.91, 21.002], [2.715, 6.594, 19.278], [3.484, 4.407, 19.057], [5.816, 8.372, 20.58], [1.18, 1.214, 24.199], [4.315, 4.645, 16.935], [7.9, 1.226, 22.818], [9.241, 6.522, 21.047], [0.86, 7.586, 16.276], [6.432, 1.221, 24.212], [7.451, 9.67, 14.885], [3.772, 6.459, 23.108], [4.232, 10.1, 20.882], [2.325, 9.961, 24.626], [6.294, 0.772, 18.574], [5.134, 6.463, 24.589], [6.335, 6.487, 20.846], [2.327, 6.459, 24.626], [9.606, 8.468, 18.502], [7.58, 6.475, 24.64], [2.329, 2.96, 24.625], [1.692, 0.871, 19.851], [5.184, 4.719, 22.624], [1.182, 8.212, 24.203], [5.18, 1.216, 22.627], [1.181, 4.712, 24.202], [3.048, 9.921, 19.239], [5.951, 9.544, 16.167], [5.137, 2.971, 24.581], [6.839, 8.396, 18.815], [10.338, 1.3, 20.485], [7.925, 10.122, 18.915], [8.989, 8.221, 15.34], [5.525, 1.389, 20.376], [3.312, 6.387, 17.386], [10.055, 4.728, 20.528], [10.427, 1.226, 22.615], [6.372, 3.261, 19.812], [10.432, 8.22, 22.619], [5.184, 8.211, 22.63], [10.384, 9.975, 24.573], [6.431, 4.721, 24.214], [9.018, 6.475, 23.108], [3.664, 6.175, 20.966], [7.902, 8.223, 22.822], [7.58, 2.973, 24.634], [7.577, 9.973, 24.631], [9.515, 9.877, 20.858], [5.266, 4.898, 20.407], [3.386, 2.916, 16.289], [2.654, 1.212, 22.811], [10.386, 6.47, 24.581], [3.886, 1.483, 18.95], [9.016, 2.976, 23.103], [3.77, 9.962, 23.109], [9.489, 0.987, 18.785], [9.273, 1.427, 16.146], [6.841, 10.218, 20.763], [10.429, 4.723, 22.618], [2.658, 8.21, 22.818], [7.902, 4.728, 22.823], [2.654, 4.711, 22.812], [1.197, 3.194, 20.696], [10.388, 2.971, 24.575], [6.433, 8.219, 24.216], [3.77, 2.963, 23.104], [4.035, 2.933, 21.004], [3.61, 9.766, 17.403], [8.907, 0.468, 14.522], [5.999, 0.878, 14.455], [4.97, 1.012, 16.706], [0.51, 6.604, 13.861], [3.182, 4.153, 10.69], [1.903, 4.59, 14.462], [8.127, 2.617, 17.611], [7.271, 4.037, 18.124], [9.681, 5.186, 14.773], [2.424, 1.82, 13.816], [5.226, 7.83, 17.22], [10.87, 10.255, 16.46], [4.384, 2.595, 9.993], [7.709, 5.039, 16.618], [10.102, 8.708, 16.679], [8.281, 10.171, 16.869], [0.504, 2.423, 15.81], [1.114, 1.71, 11.541], [4.232, 8.084, 19.308], [1.71, 8.442, 19.716], [2.534, 2.765, 19.506], [2.015, 2.951, 15.043], [0.822, 6.047, 19.671], [8.556, 4.778, 19.208]]}, "notes_on_the_results": {"known_limit": "Where our DFT code holds a lanthanide's 4f shell in the core, it uses pslibrary's PAW files with an added f projector. That projector was set by agreement with VASP, so a repeat in VASP isn't wholly independent. "}, "run_times": ["melt and quench of 2 cells with the learned potential PET-MAD, 64 runs (170 atoms): 2,472 to 7,018 s each on 4 vCPUs (AMD EPYC, Intel Xeon).", "r²SCAN relaxation in our DFT code, 126 runs (170 atoms): 130 to 1,284 s each on 16 vCPUs (AMD EPYC, Intel Xeon).", "HSE06 single point in our DFT code, 4 runs (170 atoms): 498 to 1,972 s each on 16 vCPUs (AMD EPYC, Intel Xeon)."]}